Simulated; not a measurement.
{"material": "amorphous Sb₁₂In₉Ge₈Se₇₁", "family": "selector and phase-change alloys", "design": {"base": "Se", "second": "Ge", "second_percent": 8, "third": "Sb", "third_percent": 12, "fourth": "In", "fourth_percent": 9}, "nominal_atomic_percent": {"Ge": 8.0, "In": 9.0, "Sb": 12.0, "Se": 71.0}, "method": "One cell of this glass, which learned potentials quenched from the melt and DFT then relaxed. One cell's values scatter about the glass's. The melts were cooled under a load, which was chosen to bring six trial glasses near their measured densities. So fast a quench leaves more disorder than a real glass has, and the composition may really crystallise or unmix. VASP then calculated the cells in r²SCAN+rVV10 at one k-point, without spin. A cell counts as relaxed if no force is over 0.15 eV/Å. A learned potential proposes how the ions follow a strain or a field, and directions in which it slides are pinned. That can leave one cell's modulus a fifth too high. The moduli are Voigt's averages, an upper bound. Neighbours are counted within 0.4 Å of the sum of their covalent radii but not across four-membered rings, and their means are over the atoms. The mean bond length averages each kind of bond's median. The formation energy is from the elements' crystals and molecules, whose runs had their own cutoff and k-meshes, with no correction. The electrons' responses are plain r²SCAN's. The spectrum is of independent electrons on a finer mesh, with the empty bands raised by HSE06's shift. Tauc's line is fitted where α is 100,000 to 400,000 per cm. The index is at 1550 nm, from that spectrum alone. The index leaves out the defects' absorption, below the Tauc gap or under 0.25 eV in r²SCAN. A nearly gapless cell's index can be a fifth from the others'.", "check_against_measurements": {"summary": "Against measurements on chalcogenide films and glasses, this method's mean error, and its root-mean-square error in a change, were: density 3% low and 4% (32 cases, and 1 with no value); Young's modulus 14% low and 20% (32 cases); index 7% high and 11% (18 cases); dielectric constant κ 4% high and 24% (8 cases, and 2 with no value); Tauc gap 22% low and 29% (27 cases). Over amorphous materials of all sorts, they were 1% high and 2% for 50 bond lengths, and 1% high and 13% for 53 coordination numbers. Between like materials the Tauc gap did no better than predicting no change. There were too few cases to judge dielectric constant κ. No formation energy or thermal conductivity was compared.", "properties": {"density": {"bar": "met", "least_change_taken_as_resolved": "10%"}, "Young's modulus": {"bar": "missed, with an error in a change of 20%, against a bar of 13% and 44% for predicting no change", "least_change_taken_as_resolved": "22%"}, "refractive index": {"bar": "missed, with an error in a change of 11%, against a bar of 3.5% and 22% for predicting no change", "least_change_taken_as_resolved": "13%"}, "mean bond length": {"bar": "missed, with an error in a change of 2.7% among films, against a bar of 2% and 22% for predicting no change", "least_change_taken_as_resolved": "4%"}, "mean coordination number": {"bar": "missed, with an error in a change of 13% (15% among films), against a bar of 10% and 69% for predicting no change", "least_change_taken_as_resolved": "17%"}}, "failed": {"Tauc gap, between like materials": "an error in a change of 29%, against a bar of 9% and 24% for predicting no change"}}, "atoms_in_the_cell": {"Ge": 8, "In": 9, "Sb": 13, "Se": 73}, "density_g_per_cm3": 4.86, "youngs_modulus_gpa": 19.275, "mean_coordination": 2.699, "mean_bond_length_angstrom": 2.555, "formation_energy_ev_per_atom": -0.213, "bulk_modulus_gpa": 15.673, "shear_modulus_gpa": 7.442, "failures": [], "structure_from_the_learned_potential": {"cubic_cell_side_angstrom": 14.305, "positions_angstrom": {"Ge": [[11.779, 8.812, 11.84], [3.393, 9.615, 8.547], [2.573, 10.518, 2.241], [13.759, 1.425, 7.616], [8.606, 3.695, 7.833], [7.905, 11.993, 4.862], [8.777, 10.413, 13.132], [12.04, 8.069, 3.088]], "In": [[5.217, 8.943, 3.122], [0.137, 4.635, 6.723], [5.172, 2.08, 12.875], [9.161, 9.389, 3.475], [1.751, 0.236, 12.216], [8.489, 14.121, 12.656], [2.779, 2.72, 9.486], [0.639, 4.449, 2.664], [1.607, 3.787, 13.41]], "Sb": [[11.414, 2.539, 5.19], [12.244, 1.604, 12.293], [0.414, 8.405, 0.174], [0.574, 11.119, 7.804], [5.457, 12.253, 11.77], [6.654, 0.61, 9.291], [9.408, 7.067, 9.292], [12.426, 12.655, 10.004], [0.224, 0.698, 1.319], [7.337, 1.05, 5.246], [3.645, 2.058, 4.595], [11.921, 11.63, 5.494], [4.453, 12.751, 4.058]], "Se": [[5.459, 0.829, 3.118], [10.946, 6.675, 12.534], [1.64, 2.434, 7.101], [12.971, 6.724, 8.925], [12.446, 3.25, 8.182], [0.302, 6.099, 12.346], [8.302, 6.789, 6.928], [12.597, 5.234, 11.657], [8.92, 10.235, 5.954], [9.686, 12.259, 14.165], [12.859, 4.643, 4.552], [8.936, 1.366, 7.746], [9.293, 4.444, 1.202], [10.005, 6.961, 3.555], [9.37, 4.55, 9.91], [11.418, 10.307, 2.565], [7.635, 2.931, 1.947], [3.839, 9.055, 0.912], [9.101, 13.761, 3.925], [13.584, 8.203, 4.902], [10.192, 1.374, 13.934], [2.973, 12.826, 1.928], [9.203, 8.471, 0.227], [10.892, 0.37, 10.397], [0.765, 2.538, 11.14], [2.303, 5.482, 0.998], [2.848, 1.499, 14.253], [4.051, 4.586, 12.277], [3.04, 11.93, 8.303], [1.715, 10.314, 11.677], [7.388, 2.152, 11.242], [1.174, 2.02, 3.514], [13.602, 3.012, 0.536], [12.985, 0.543, 5.563], [4.915, 5.196, 3.702], [2.614, 12.049, 13.021], [9.22, 3.794, 13.286], [12.215, 14.16, 2.424], [5.722, 3.635, 0.84], [13.393, 8.709, 10.07], [3.8, 5.613, 5.717], [6.514, 13.13, 6.419], [12.171, 9.2, 6.468], [0.192, 14.016, 9.05], [0.83, 5.836, 8.994], [6.343, 4.332, 7.287], [3.255, 10.004, 4.49], [0.277, 10.36, 1.941], [9.989, 10.15, 11.021], [12.874, 10.039, 13.485], [13.071, 6.76, 1.422], [3.036, 14.135, 5.754], [9.735, 5.045, 6.218], [1.556, 8.729, 7.395], [7.172, 7.672, 10.441], [7.068, 10.892, 2.787], [0.235, 12.005, 5.419], [10.965, 12.136, 7.945], [7.845, 12.755, 10.453], [3.5, 9.02, 10.893], [3.964, 0.653, 10.558], [11.046, 1.861, 2.689], [7.569, 5.728, 12.523], [6.034, 13.895, 13.753], [6.58, 6.844, 3.724], [5.305, 8.76, 7.44], [13.566, 13.788, 13.007], [1.626, 6.046, 4.929], [7.249, 7.111, 14.302], [4.072, 4.886, 9.959], [5.262, 2.243, 7.114], [6.894, 9.557, 8.963], [6.427, 10.164, 12.967]]}}, "structure_relaxed_by_dft": {"cubic_cell_side_angstrom": 14.521, "positions_angstrom": {"Ge": [[11.94, 8.85, 12.085], [3.433, 9.802, 8.699], [2.626, 10.814, 2.264], [13.923, 1.422, 7.71], [8.768, 3.722, 7.942], [8.033, 12.197, 4.893], [8.966, 10.594, 13.239], [12.22, 8.172, 3.337]], "In": [[5.289, 9.317, 3.339], [14.484, 4.625, 6.74], [5.056, 1.649, 12.383], [9.286, 9.494, 3.63], [1.744, 0.175, 12.243], [8.718, 14.278, 12.408], [2.626, 2.796, 9.584], [0.633, 4.581, 2.688], [1.787, 3.617, 13.629]], "Sb": [[11.563, 2.472, 5.162], [12.449, 1.609, 12.567], [0.335, 8.689, 0.314], [0.504, 11.163, 7.965], [5.7, 12.263, 11.689], [6.904, 0.504, 9.098], [9.547, 6.997, 9.528], [12.498, 12.827, 10.104], [0.251, 0.663, 1.293], [7.431, 1.11, 5.175], [3.642, 2.106, 4.658], [12.046, 11.766, 5.666], [4.611, 13.15, 3.798]], "Se": [[5.557, 1.204, 3.042], [11.164, 6.66, 12.799], [1.575, 2.458, 7.162], [13.112, 6.683, 9.252], [12.611, 3.242, 8.317], [0.283, 6.166, 12.779], [8.587, 6.815, 7.094], [12.896, 5.302, 11.921], [8.895, 10.39, 6.079], [9.846, 12.545, 14.112], [12.969, 4.605, 4.522], [9.104, 1.349, 7.784], [9.821, 4.705, 1.188], [10.151, 7.056, 3.62], [9.486, 4.474, 10.095], [11.629, 10.433, 2.857], [8.054, 3.774, 2.302], [3.849, 9.115, 1.17], [9.259, 13.942, 3.963], [13.67, 8.254, 5.234], [10.26, 1.348, 14.136], [3.103, 13.052, 1.679], [9.562, 8.788, 0.257], [11.006, 0.368, 10.673], [0.711, 2.625, 11.363], [2.25, 5.531, 0.851], [3.07, 1.372, 14.283], [4.299, 4.278, 12.319], [2.927, 12.092, 8.443], [1.666, 10.433, 11.81], [7.492, 2.004, 11.158], [1.287, 2.131, 3.387], [13.883, 2.972, 0.492], [13.22, 0.561, 5.625], [4.974, 5.6, 3.918], [2.601, 12.215, 13.054], [9.624, 3.565, 13.627], [12.469, 14.333, 2.365], [6.139, 4.649, 0.968], [13.68, 8.643, 10.418], [3.65, 5.514, 5.862], [6.52, 13.405, 6.291], [12.238, 9.357, 6.728], [0.069, 14.21, 9.184], [0.756, 5.919, 8.984], [6.564, 4.376, 7.248], [3.356, 10.657, 4.576], [0.291, 10.627, 2.068], [10.154, 10.127, 11.152], [12.889, 10.134, 13.794], [13.36, 6.932, 1.638], [3.022, 14.28, 5.513], [10.008, 5.06, 6.389], [1.657, 8.855, 7.48], [7.201, 7.418, 10.555], [7.264, 11.074, 2.786], [0.126, 12.093, 5.593], [11.019, 12.427, 8.072], [7.989, 12.728, 10.303], [3.49, 9.179, 11.03], [3.746, 0.517, 10.34], [11.258, 1.785, 2.658], [7.072, 5.997, 13.907], [6.215, 14.013, 13.589], [6.481, 7.306, 4.426], [5.46, 9.052, 7.676], [13.798, 14.007, 13.164], [1.532, 6.079, 4.974], [7.455, 7.942, 0.735], [4.203, 4.772, 10.024], [5.488, 2.258, 7.175], [6.958, 9.484, 9.432], [6.621, 10.297, 13.098]]}}, "run_times": ["melt and quench on a learned NEP in LAMMPS, and an anneal on PET-MAD-S 1.6, 6 runs (97 to 103 atoms): 2,273 to 2,502 s each on 4 vCPUs (AMD EPYC).", "r²SCAN+rVV10 relaxation in VASP, 6 runs (97 to 103 atoms): 645 to 2,227 s each on 16 vCPUs (AMD EPYC, Intel Xeon).", "r²SCAN response to a field in VASP, 3 runs (97 to 103 atoms): 1,330 to 4,166 s each on 16 vCPUs (AMD EPYC, Intel Xeon).", "r²SCAN+rVV10 force constants in VASP, 3 runs (97 to 103 atoms): 661 to 920 s each on 16 vCPUs (AMD EPYC).", "r²SCAN+rVV10 elastic constants in VASP, with no result: 914 s on 16 vCPUs (Intel Xeon).", "HSE06 levels in VASP, 4 runs (97 to 103 atoms): 203 to 272 s each on 16 vCPUs (AMD EPYC, Intel Xeon).", "r²SCAN optical spectrum in VASP, 4 runs (97 to 103 atoms): 420 to 844 s each on 16 vCPUs (AMD EPYC, Intel Xeon).", "r²SCAN response to a field in VASP, with no result: 104 s on 16 vCPUs (AMD EPYC).", "r²SCAN+rVV10 elastic constants in VASP, 5 runs (97 to 103 atoms): 946 to 1,492 s each on 16 vCPUs (AMD EPYC, Intel Xeon)."]}